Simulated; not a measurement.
{"material": "amorphous Ge₂₃Te₄₈Se₂₉", "nominal_atomic_percent": {"Ge": 23.0, "Se": 29.0, "Te": 48.0}, "how_its_cells_were_made": "A learned potential (a NEP) cooled 6 melts of about 100 atoms (starting temperature 1200 K) at 0.7 K/ps, under 0.3 GPa, and another, PET-MAD, annealed them. VASP, in r²SCAN+rVV10 without spin, then relaxed each glass's atoms and volume at 0 K. The melts were cooled under a load, which was chosen to bring six trial glasses near their measured densities. So fast a quench leaves more disorder than a real glass has, and the composition may really crystallise or unmix.", "cells": 6, "density": {"method": "The volume that VASP's r²SCAN+rVV10 gave after the learned potential's quench.", "known_error": "It was about 4% under the measured density in 32 chalcogenide glasses and films.", "g_per_cm3": 4.97}, "thermal_conductivity": {"method": "Calculated by the harmonic theory of Allen and Feldman, in r²SCAN+rVV10 without spin, by our plane-wave PAW DFT code. That relaxed each cell's atoms again at its volume, to 0.003 eV/Å, and found its force constants by perturbation theory, at 300 eV and Γ. They were interpolated to 4×4×4 wavevectors, with the long-ranged forces of the Born charges. Those forces are left out in cells 1 and 6, where the filled and empty levels at that k-point, which may be a defect's, lie within 0.5 eV, and the levels there are smeared by 0.05 eV. A mode's diffusivity sums its couplings to the others by the heat flux, and we gave that sum's delta function a Gaussian's standard deviation of 0.31 meV, which is four spacings of the lower half of the modes. The modes have Bose–Einstein statistics, and the structure is frozen at every temperature. Anharmonicity, the long free paths of sound waves, any electrons' heat and a film's interfaces are left out.", "known_error": "It usually reads low, and it failed its check on changes. For about 35 chalcogenide glasses and films at room temperature, it gave a median of about 0.75 of the measured value, and 0.6 to 1.15 for eight in ten. Most bulk selenides read about 0.7, as did Ge₂Sb₂Te₅, the best-measured film, while one laboratory's films and two Te-rich glasses mostly read high. It followed the changes among bulk Ge–Ga–Se glasses, but among like tellurides it did worse than assuming none. Other temperatures are unchecked, and many such glasses soften or crystallise below 600 K.", "numerical_tests": "In tests on about ten chalcogenide cells, another k-point moved the value at 300 K by up to 4%, and the recommended 500 eV by about 1% at most. Leaving out the Born charges' forces lowered it by 2 to 6%. VASP's force constants, with our own sum, gave 7% more in one cell. Twice the atoms moved GeSe₂'s by −1 ± 3%.", "cautions": ["Some of these results are doubtful; see the notes after them."], "at_300_k_w_per_m_k": 0.123, "its_standard_error_over_the_cells": 0.003, "by_cell_at_300_k_w_per_m_k": {"1": 0.119, "2": 0.125, "3": 0.125, "4": 0.124, "5": 0.112, "6": 0.133}, "thermal_diffusivity_at_300_k_mm2_per_s": 0.104, "by_temperature_w_per_m_k": {"100 K": 0.115, "150 K": 0.12, "200 K": 0.122, "250 K": 0.123, "300 K": 0.123, "400 K": 0.124, "500 K": 0.124, "600 K": 0.124}, "notes_on_the_results": {"cautions": ["In cells 4 and 5, some interpolated modes away from Γ are imaginary, and are left out."]}}, "minimum_thermal_conductivity": {"method": "Cahill and Pohl's formula, for comparison, with the speeds of sound from Voigt's averages of VASP's r²SCAN+rVV10 elastic constants. For those a learned potential proposed how the ions follow a strain.", "known_error": "It reads high. For about 35 chalcogenides, the value at 300 K was a median 1.3 times the measured one, and 1.1 to 2.1 for eight in ten. Such cells' Young's moduli average about 14% under the measured ones, so the speeds are probably a little low.", "longitudinal_and_transverse_speeds_km_per_s": [2.11, 1.14], "at_300_k_w_per_m_k": 0.23, "at_high_temperature_w_per_m_k": 0.23}, "thermodynamics": {"method": "Our harmonic sums over the same r²SCAN+rVV10 modes of our DFT code, at constant volume.", "known_error": "They weren't checked against measurements. They leave out anharmonicity, expansion, the glass transition and the configurational entropy.", "heat_capacity_j_per_g_k": {"100 K": 0.186, "150 K": 0.214, "200 K": 0.227, "250 K": 0.234, "300 K": 0.238, "400 K": 0.242, "500 K": 0.244, "600 K": 0.245}, "vibrational_entropy_at_300_k_j_per_k_and_mole_of_atoms": 45.4, "zero_point_energy_mev_per_atom": 22.7}, "vibrations": {"method": "Our sums over the same harmonic r²SCAN+rVV10 modes and Allen–Feldman diffusivities of our DFT code, with the cells pooled. A participation ratio is 1 where all atoms share a mode's energy equally.", "known_error": "They weren't checked against measurements. In four cells of various glasses, VASP's wavenumbers agreed within about 5 cm⁻¹ (root mean square). So small a cell describes the lowest band poorly, and overstates a localised mode's participation ratio.", "columns": ["per cent of the modes", "their mean diffusivity in mm²/s", "per cent of the conductivity at 300 K", "their mean participation ratio at Γ", "per cent of the infrared intensity at Γ, by the Born charges of cells 2, 3, 4 and 5"], "by_wavenumber_per_cm": {"0 to 20": [3.4, 0.417, 14.1, 0.36, 0.6], "20 to 40": [11.4, 0.25, 28.3, 0.42, 2.5], "40 to 60": [13.7, 0.178, 24.3, 0.43, 4.7], "60 to 80": [13.4, 0.126, 16.7, 0.43, 5.0], "80 to 100": [10.4, 0.08, 8.2, 0.33, 5.2], "100 to 120": [6.2, 0.046, 2.8, 0.24, 4.5], "120 to 140": [4.1, 0.024, 1.0, 0.13, 5.6], "140 to 160": [5.8, 0.021, 1.1, 0.14, 5.8], "160 to 180": [6.4, 0.014, 0.9, 0.1, 5.1], "180 to 200": [3.5, 0.007, 0.2, 0.06, 4.7], "200 to 220": [3.7, 0.008, 0.3, 0.05, 7.6], "220 to 240": [5.1, 0.013, 0.6, 0.08, 12.7], "240 to 260": [4.8, 0.018, 0.8, 0.11, 17.3], "260 to 280": [3.9, 0.012, 0.4, 0.09, 8.5], "280 to 300": [3.4, 0.011, 0.3, 0.09, 8.5], "300 to 320": [0.8, 0.007, 0.0, 0.06, 1.8]}}, "dielectric_response": {"method": "Perturbation theory in r²SCAN+rVV10 by our DFT code, on one shifted k-point, with the ions' part from the harmonic modes at Γ. One soft mode can dominate that part in a cell, so these are medians over cells 2, 3, 4 and 5.", "known_error": "These weren't checked against measurements, and defect levels in a quenched cell's gap can inflate them. In 99 chalcogenide cells the electronic constant was a median 6% above that of a method in VASP, and the static one 9%. In cells 2, 3, 4 and 5, the program warned that the k-points may be too few for this response.", "electronic_dielectric_constant": 11.2, "static_dielectric_constant": 20.0, "mean_born_charges_e": {"Ge": 2.34, "Se": -1.52, "Te": -0.2}}, "run_times": ["r²SCAN+rVV10 relaxation, perturbation theory and Allen–Feldman sums in our DFT code, 2 runs (100 atoms): 2,694 to 3,253 s each on 16 vCPUs (AMD EPYC).", "r²SCAN+rVV10 relaxation, perturbation theory with a field and Allen–Feldman sums in our DFT code, 4 runs (100 atoms): 2,115 to 2,961 s each on 16 vCPUs (AMD EPYC)."]}